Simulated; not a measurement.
{"series": "H on the dangling bonds in a stack of SiO₂ on GaN(1-100)", "what_changes": "the site", "about": "These values are gathered from the members' own records, and the series may have further members that aren't given here. A pair of members is compared in the methods that have both. The methods disagree on it if two put it in opposite orders, each by more than any stated margin, and it's otherwise too close to tell if one is within that margin. Signs are counted likewise. A percentage is null where the mean size is within the margin. Agreement between methods doesn't show that they're right.", "quantities": [{"quantity": "the binding energy against the free atoms or radicals, in eV, with the Fermi level at mid-gap in GaN", "methods_and_checks": ["Plane-wave PAW DFT, with waves that fade out about a cutoff of 510 eV and end at 561, the one k-point (¼, ¼, ¼) and 0.01 eV of Gaussian smearing. The meta-GGA r²SCAN and the screened hybrid HSE06 each relaxed all the atoms, at a fixed lattice. The learned potential PET-MAD proposed the forms. Each defect is in its lowest held charge, and a group such as OH is whole unless a note says otherwise. A layer's band edges are calculated apart, in the same functional on a k-mesh, and lined up by the potential at its inner atoms. They are the bulk material's, and lack a thin layer's confinement, though a monolayer's are those of the lone sheet. A crystal's have r²SCAN's shift from spin–orbit coupling, which nothing else has, and a glass's lie in the tails of its bands. Against 10 measured activation energies of H₂'s reaction with dangling bonds and of the H's loss, with zero-point terms, HSE06 was 0.35 eV off on average (16% of their size). That missed our marks, but beat predicting no change between like cases. The others' mean misses were: HISS 0.36 eV (17%), r²SCAN 0.39 eV (18%). At the Si and Ge of a channel, its barriers counted from H₂ in the gas were on average 0.33 eV too low (21%), and its energies to free an H atom 0.48 eV too high (18%). Some of the measured barriers count from H₂ dissolved in the oxide, which could move that first error by 0.1 eV (6%) either way. Those are all in Si, SiGe, SiC or SiO₂, and no other material's, passivant's or step's energy was checked. r²SCAN's anharmonic X–H stretches were on average 2.6% from 12 measured ones, some of them on free surfaces. That failed our check, as it did no better between like cases than predicting no change. Against 10 measured levels of dangling bonds at Si and SiC under SiO₂, HSE06 was 0.58 eV off on average (28% of the gap). That failed our check, as it did no better between like cases than predicting no change. On Si its +1/0 levels were on average 0.31 eV too low (28%), and its 0/−1 levels 0.13 eV too high (12%). On SiC those of a C adatom over a second-layer C, which may not be the measured centre, were 2.01 eV too high (62%). On the hollow site, which was tried afterwards, its +1/0 level was 0.43 eV too low (13%), and its 0/−1 level 0.92 eV too high (28%). Against 46 measured levels of main-group defects in bulk crystals, placed in the middle of such stacks' channels, HSE06 gave a value for 43, and was 0.13 eV off on average (7% of the gap). That missed our marks, but beat predicting no change between like cases. Against 24 measured levels of transition metals placed likewise, HSE06 was 0.18 eV off on average (13% of the gap). That passed our check. Against 9 measured levels in insulators, which are less surely assigned, HSE06 gave a value for 7, and was 0.54 eV off on average (8% of the insulator's calculated gap), mostly too low. That missed our marks, but beat predicting no change between like cases. Against 36 measured valence offsets at insulators, HSE06 was 0.73 eV off on average (36% of their size), mostly too low. That missed our marks, but beat predicting no change between like cases. HSE06's isotropic hyperfine couplings were a median of 22% from 9 measured ones. That missed our marks, but beat predicting no change between like cases."], "members": [{"member": "a dangling bond on Ga, backed by three N, at H161, 0.6 Å into the GaN from interface 1, GaN(1-100) under SiO₂", "note": "At mid-gap HSE06 has the charge +1 when bare, and +2 with the passivant. In HSE06's charge +2 the passivant has left the defect's own atoms, and bonds to O219. In HSE06's charge +1 the passivant has left the defect's own atoms, and bonds to O219. With the passivant: In HSE06's charge +2 and +1 every held start rebonded, so that the defect left the site at which it was made, or spread into the glass. A level to a charge that stayed includes that rearrangement, which needn't be undone when the carrier returns. With the passivant: In HSE06's charge +2 and +1 one of the stack's own H atoms has left its bond (Ga149–H161), which makes another defect. Its energy and levels include that reaction.", "HSE06": 2.49, "HISS": 2.46, "r²SCAN": 2.37}, {"member": "a dangling bond on Ga, backed by three N, at H163, 0.7 Å into the GaN from interface 2, GaN(1-100) under SiO₂", "note": "At mid-gap HSE06 has the charge +1 when bare, and 0 with the passivant. At the valence edge the capped site is only metastable, as HSE06 puts it 2.54 eV over the bare defect and a separate proton. The energies given are the capped site's, and no form with the H as a proton beside the bare defect is counted.", "HSE06": 1.98, "HISS": 2.1, "r²SCAN": 2.27}, {"member": "a dangling bond on N, backed by three Ga, at H162, 1.0 Å into the GaN from interface 1, GaN(1-100) under SiO₂", "note": "At mid-gap HSE06 has the charge −1 when bare, and 0 with the passivant.", "HSE06": 4.79, "HISS": 4.85, "r²SCAN": 4.62}, {"member": "a dangling bond on N, backed by three Ga, at H164, 0.9 Å into the GaN from interface 2, GaN(1-100) under SiO₂", "note": "At mid-gap HSE06 has the charge −1 when bare, and 0 with the passivant.", "HSE06": 4.86, "HISS": 4.93, "r²SCAN": 4.69}], "agreement": {"margin": 0.05, "all methods": {"on_each_member's_sign": {"agree": 4, "disagree": 0}, "on_each_pair's_order": {"agree": 6, "disagree": 0}}, "HISS against HSE06": {"on_each_member's_sign": {"agree": 4, "disagree": 0}, "on_each_pair's_order": {"agree": 6, "disagree": 0}, "mean_difference": 0.055, "mean_absolute_difference_as_percent_of_the_mean_size": 2.0, "mean_absolute_difference_in_changes_between_members_as_percent_of_their_mean_size": 4.2}, "r²SCAN against HSE06": {"on_each_member's_sign": {"agree": 4, "disagree": 0}, "on_each_pair's_order": {"agree": 6, "disagree": 0}, "mean_difference": -0.0425, "mean_absolute_difference_as_percent_of_the_mean_size": 5.3, "mean_absolute_difference_in_changes_between_members_as_percent_of_their_mean_size": 13.1}}}, {"quantity": "the energy that passivation takes up, in eV, with atoms exchanged with their elements and the Fermi level at mid-gap in GaN", "methods_and_checks": ["Plane-wave PAW DFT, with waves that fade out about a cutoff of 510 eV and end at 561, the one k-point (¼, ¼, ¼) and 0.01 eV of Gaussian smearing. The meta-GGA r²SCAN and the screened hybrid HSE06 each relaxed all the atoms, at a fixed lattice. The learned potential PET-MAD proposed the forms. Each defect is in its lowest held charge, and a group such as OH is whole unless a note says otherwise. A layer's band edges are calculated apart, in the same functional on a k-mesh, and lined up by the potential at its inner atoms. They are the bulk material's, and lack a thin layer's confinement, though a monolayer's are those of the lone sheet. A crystal's have r²SCAN's shift from spin–orbit coupling, which nothing else has, and a glass's lie in the tails of its bands. Against 10 measured activation energies of H₂'s reaction with dangling bonds and of the H's loss, with zero-point terms, HSE06 was 0.35 eV off on average (16% of their size). That missed our marks, but beat predicting no change between like cases. The others' mean misses were: HISS 0.36 eV (17%), r²SCAN 0.39 eV (18%). At the Si and Ge of a channel, its barriers counted from H₂ in the gas were on average 0.33 eV too low (21%), and its energies to free an H atom 0.48 eV too high (18%). Some of the measured barriers count from H₂ dissolved in the oxide, which could move that first error by 0.1 eV (6%) either way. Those are all in Si, SiGe, SiC or SiO₂, and no other material's, passivant's or step's energy was checked. r²SCAN's anharmonic X–H stretches were on average 2.6% from 12 measured ones, some of them on free surfaces. That failed our check, as it did no better between like cases than predicting no change. Against 10 measured levels of dangling bonds at Si and SiC under SiO₂, HSE06 was 0.58 eV off on average (28% of the gap). That failed our check, as it did no better between like cases than predicting no change. On Si its +1/0 levels were on average 0.31 eV too low (28%), and its 0/−1 levels 0.13 eV too high (12%). On SiC those of a C adatom over a second-layer C, which may not be the measured centre, were 2.01 eV too high (62%). On the hollow site, which was tried afterwards, its +1/0 level was 0.43 eV too low (13%), and its 0/−1 level 0.92 eV too high (28%). Against 46 measured levels of main-group defects in bulk crystals, placed in the middle of such stacks' channels, HSE06 gave a value for 43, and was 0.13 eV off on average (7% of the gap). That missed our marks, but beat predicting no change between like cases. Against 24 measured levels of transition metals placed likewise, HSE06 was 0.18 eV off on average (13% of the gap). That passed our check. Against 9 measured levels in insulators, which are less surely assigned, HSE06 gave a value for 7, and was 0.54 eV off on average (8% of the insulator's calculated gap), mostly too low. That missed our marks, but beat predicting no change between like cases. Against 36 measured valence offsets at insulators, HSE06 was 0.73 eV off on average (36% of their size), mostly too low. That missed our marks, but beat predicting no change between like cases. HSE06's isotropic hyperfine couplings were a median of 22% from 9 measured ones. That missed our marks, but beat predicting no change between like cases."], "members": [{"member": "a dangling bond on Ga, backed by three N, at H161, 0.6 Å into the GaN from interface 1, GaN(1-100) under SiO₂", "note": "At mid-gap HSE06 has the charge +1 when bare, and +2 with the passivant. In HSE06's charge +2 the passivant has left the defect's own atoms, and bonds to O219. In HSE06's charge +1 the passivant has left the defect's own atoms, and bonds to O219. With the passivant: In HSE06's charge +2 and +1 every held start rebonded, so that the defect left the site at which it was made, or spread into the glass. A level to a charge that stayed includes that rearrangement, which needn't be undone when the carrier returns. With the passivant: In HSE06's charge +2 and +1 one of the stack's own H atoms has left its bond (Ga149–H161), which makes another defect. Its energy and levels include that reaction.", "HSE06": -0.23, "HISS": -0.2, "r²SCAN": -0.04}, {"member": "a dangling bond on Ga, backed by three N, at H163, 0.7 Å into the GaN from interface 2, GaN(1-100) under SiO₂", "note": "At mid-gap HSE06 has the charge +1 when bare, and 0 with the passivant. At the valence edge the capped site is only metastable, as HSE06 puts it 2.54 eV over the bare defect and a separate proton. The energies given are the capped site's, and no form with the H as a proton beside the bare defect is counted.", "HSE06": 0.29, "HISS": 0.16, "r²SCAN": 0.07}, {"member": "a dangling bond on N, backed by three Ga, at H162, 1.0 Å into the GaN from interface 1, GaN(1-100) under SiO₂", "note": "At mid-gap HSE06 has the charge −1 when bare, and 0 with the passivant.", "HSE06": -2.52, "HISS": -2.59, "r²SCAN": -2.29}, {"member": "a dangling bond on N, backed by three Ga, at H164, 0.9 Å into the GaN from interface 2, GaN(1-100) under SiO₂", "note": "At mid-gap HSE06 has the charge −1 when bare, and 0 with the passivant.", "HSE06": -2.59, "HISS": -2.67, "r²SCAN": -2.36}], "agreement": {"margin": 0.05, "all methods": {"on_each_member's_sign": {"agree": 3, "disagree": 0, "too_close_to_tell": 1}, "on_each_pair's_order": {"agree": 6, "disagree": 0}}, "HISS against HSE06": {"on_each_member's_sign": {"agree": 4, "disagree": 0}, "on_each_pair's_order": {"agree": 6, "disagree": 0}, "mean_difference": -0.0625, "mean_absolute_difference_as_percent_of_the_mean_size": 5.5, "mean_absolute_difference_in_changes_between_members_as_percent_of_their_mean_size": 4.5}, "r²SCAN against HSE06": {"on_each_member's_sign": {"agree": 3, "disagree": 0, "too_close_to_tell": 1}, "on_each_pair's_order": {"agree": 6, "disagree": 0}, "mean_difference": 0.107, "mean_absolute_difference_as_percent_of_the_mean_size": 15.5, "mean_absolute_difference_in_changes_between_members_as_percent_of_their_mean_size": 12.7}}}]}